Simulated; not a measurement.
{"formula": "La2EuSi2", "space_group": "P4/mbm", "property": "electric field gradients and quadrupole couplings", "method": {"name": "r²SCAN", "program": "dft", "known_error": "In our tests on 74 crystals, none a known magnet or with a U, 83 quadrupole couplings lay typically 10% from the measured ones, but small ones can be far off, and in four salts with nearly degenerate d orbitals Fe's Mössbauer splittings were mostly 1.6 to 3 times too large."}, "notes": ["The gradients are for atoms at rest. Vzz is the tensor's principal value of largest size. A coupling is the size of eQVzz/h, for the isotope's tabulated quadrupole moment Q (Stone, IAEA, INDC(NDS)-0833, 2021).", "Spin–orbit coupling is left out, which can move the gradients at and beside Eu. In our tests it moved some heavy elements' by next to nothing, and Bi's in Bi₂Se₃ by over half.", "We haven't compared a gradient at Eu with measurement, so the known error doesn't cover it.", "The gradients are those of the magnetic state, whose order, uneven filling of the orbitals or slight distortion can give a site a gradient or an asymmetry that the structure's symmetry forbids. Where it makes a site's atoms differ, the largest is given. An NQR line leaves out the hyperfine field of that order, which would split it.", "The remaining notes are on the crystal's structure and ground state.", "r²SCAN puts Eu's filled 4f levels too high, which narrows the gap of a compound of divalent Eu or closes it, and its volume can be 5% too small.", "r²SCAN can choose the wrong magnetic order in a metal."], "caution": "Some of these results are doubtful; see the notes after them.", "values": {"sites": {"La": {"Vzz_1e21_V_per_m2": 12.0, "asymmetry": 0.33, "Vzz_axis": "at right angles to c", "isotope": "139La", "quadrupole_coupling_size_MHz": 59.9, "highest_NQR_line_MHz": 12.7}, "Eu": {"Vzz_1e21_V_per_m2": 10.6, "asymmetry": 0.0, "isotope": "151Eu", "quadrupole_coupling_size_MHz": 232, "highest_NQR_line_MHz": 69.5}, "Si": {"Vzz_1e21_V_per_m2": 2.53, "asymmetry": 0.12}}}, "structure": {"cell": {"a": 7.899, "c": 4.52}, "sites": [["La", "4g", 0.1773, 0.6773, 0], ["Eu", "2b", 0, 0, 0.5], ["Si", "4h", 0.392, 0.892, 0.5]], "relaxed_in": "r²SCAN", "starting_structure": "a guess, made by putting other elements into another crystal's structure, and relaxing or resizing it with learned potentials"}, "ground_state": {"method": "r²SCAN", "program": "dft", "energy_above_hull_meV_per_atom": 0, "magnetic_order": "antiferromagnetic"}, "notes_on_the_results": {"notes": ["At Eu and Si, a coarser mesh of k-points may change the gradient by up to a quarter, or by 0.04 × 10²¹ V/m² where it is small."]}, "run_times": {"this_property": ["r²SCAN single point with electric field gradients, 2 runs (10 atoms, spin-polarised): 79 s (648 k-points) and 3.7 min (1,408 k-points) on 16 vCPUs (Intel Xeon)."]}}